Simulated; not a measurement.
{"formula": "CaZrZn", "space_group": "I4/mmm", "property": "magnetic ground state among collinear orders", "method": {"name": "r²SCAN", "program": "dft", "known_error": "On metals with no moment on V to Ni or in an f shell in our tests, it told rightly whether a magnet has a net moment or is an antiferromagnet in 4 of 7, gave moments to 7 of 18 that have no magnetic order, and made weak magnets' moments several times too large. Its competing phases and elements may have used any of our builds. Put on one zero, their energies agreed within 0.13 meV per atom in nine of ten, but about one magnetic run in fifty ended in another state."}, "values": {"magnetic_order": "none", "kind_of_order_is_decided_in_this_method": true, "net_moment_μB_per_formula_unit": 0.0}, "structure": {"cell": {"a": 3.467, "c": 24.922}, "sites": [["Ca", "4e", 0, 0, 0.0714], ["Zr", "4e", 0, 0, 0.2101], ["Zn", "4e", 0, 0, 0.3489]], "relaxed_in": "r²SCAN", "starting_structure": "a calculated one from the Alexandria database"}, "ground_state": {"method": "r²SCAN", "program": "dft", "energy_above_hull_meV_per_atom": 107}, "notes_on_the_results": {"notes": ["No lower state came from starting with parallel or opposed spins."]}}